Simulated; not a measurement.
{"film": "amorphous In–Ga–Zn oxide (In:Ga:Zn = 5:1:6)", "defect": "an oxygen vacancy", "method": "Plane-wave PAW DFT in VASP 6.6.1, with the potentials In_d, Ga_d_GW, Zn, O and H, at 450 eV, in a periodic amorphous cell of about 72 metal atoms, made self-consistent at the one k-point (¼, ¼, ¼). Each run begins with a rough one in PBEsol, which in a charged cell gives a BRMIX warning, as it starts from neutral atoms. Every run is a single point at a structure that r²SCAN relaxed in our DFT code, in a cell that a learned potential had quenched. A defect's structure is a minimum from a search about one site. It needn't be the lowest there, nor its charge the stable one. The cell has one defect for about 100 O, and a uniform background cancels any charge. Its O are matched to the perfect film's by the least movement, which also names any vacant site, and a distance from the defect is from the nearest of that site and its H. r²SCAN and LAK are meta-GGAs, and HSE06 is a screened hybrid. A shift is a core electron's binding energy, as XPS sees it, less its element's mean in the perfect cell. An initial-state shift has no hole, and is that of the depth of r²SCAN's 1s level, for the metals too. A shift with the hole comes from the cost in total energy of taking an electron from one atom's O 1s, In 3d, Ga 2p or Zn 2p shell and out of the cell, while the valence electrons relax, without spin, and the atoms and the other core electrons are held. That cost less the 1s level's depth is set against its mean over eight O, or two atoms of that metal, drawn at random from the perfect cell, and the difference is added to the initial-state shift. A defect's cell is aligned with the perfect one on the levels of the half of the atoms that lie furthest from the defect. The atoms described are any hydroxyl's O, the nearest metal to any H on metal and, where electrons are trapped, the nearby metal or pair of metals whose spheres gain most s electrons in r²SCAN. Beside an H, those must also match the metals that hold the electrons in our DFT code. If that leaves no O or no metal, the most changed one is added, which is that within 4 Å whose 1s level the defect moves most, up or down. In, Ga and Zn count as bonded to O within 2.65, 2.35 and 2.5 Å, and to H within 2.45, 2.2 and 2.25, and H to O within 1.3.", "film's_making": "The film is modelled by 7 cubic, periodic and stoichiometric cells of 162 atoms, with no surface and no hydrogen of their own. A learned potential cooled each from a melt, at 10 K/ps from 1,900 to 700 K, at no pressure. 1 more of this film's cells was dropped for beginning to crystallise. r²SCAN relaxed the cells to zero pressure, though a cube keeps a shear stress of about 1 GPa, and aged them: it put a vacancy (neutral, and +2) or a proton at each O, or a hydride beside each metal atom, relaxed, undid that and relaxed again, and kept any form that was over 0.04 eV lower with no O–O or metal–metal bond. A wider search can still find lower ones. A sputtered or ALD film isn't made so, and its structure may differ.", "known_errors": "An initial-state shift can have the wrong sign beside a defect: in our first 450 or so defects, r²SCAN's hole added 0.4 to 1.0 eV at a hydroxyl, and took 0.3 to 1.0 eV from a metal with trapped electrons, 0.2 ± 0.1 from a hydride's metal and 0.1 ± 0.2 from an O beside a vacancy. Beside a charged defect that was alone, with no free carriers, the shifts would be roughly 0.2 eV higher for each positive charge and lower for each negative one, which can be 100% of them, and that isn't added. The few drawn atoms leave the zero of the shifts with a hole unsure by about 0.04 eV, or 8% of a shift of 0.5 eV. In five defects' cells, a cutoff of 600 eV or four k-points moved r²SCAN's shifts by at most 0.01 eV, or 2% of their mean size. Between gases, such shifts were within about 5% of those of PySCF with all electrons, though each metal had only two or three gases. No larger cell was tried, and no second code has repeated a film.", "lab_check": "Against hydroxyls' measured O 1s shifts in eight crystalline hydroxides and oxyhydroxides, r²SCAN's were 14% (0.16 eV) off on average, mostly too small, which passes our bar of 25%. LAK's and HSE06's were 12% off. In amorphous InGaZnO₄, ZnGa₂O₄ and ZnAl₂O₄, seven separations of O 1s from a metal's line, less the same in that metal's own oxide, were 92% (0.23 eV) off in r²SCAN, which misses that bar, though the sources themselves scatter by 0.1 to 0.3 eV. The shifts of metal–metal bonds in GaSe and InSe had the right sign and were 33% too small, but are too few for a test. No shift at a vacancy or a hydride was checked.", "series": "XPS shifts: oxygen vacancies in amorphous In–Ga–Zn oxide (In:Ga:Zn = 5:1:6)", "cell": {"name": "cell 4, site 151", "atoms_with_no_defect": "In30 Ga6 Zn36 O90", "side_Å": 12.75, "film's_density_g/cm³": 6.14}, "charge": "+2", "metals_about_the_vacant_site_in_the_perfect_film": "In2Ga", "atoms_within_4_Å_of_the_defect_or_described_below,_by_their_numbers_in_this_cell,_xyz_in_Å": "the vacant site: 0.00 0.00 0.00; In 29: -0.05 -1.07 1.94; O 84: 0.66 -1.26 -2.03; Ga 30: 2.13 -0.51 -1.29; O 92: 2.10 1.31 -1.04; O 103: -0.13 0.92 2.69; O 108: -1.57 2.43 0.20; O 131: 0.07 -3.05 0.76; O 127: 2.94 -1.16 0.21; Zn 50: -0.54 2.59 1.75; O 88: -2.35 0.84 -2.06; Zn 57: 0.03 -3.01 -1.27; O 83: -2.01 -1.63 2.12; In 9: -0.93 2.73 -1.70; Zn 63: -2.21 -1.15 -2.38; O 76: 0.11 1.68 -3.19; O 143: -1.91 -2.80 -1.32; Zn 48: -2.04 -3.02 0.67; O 122: 1.59 -1.39 3.06; Zn 54: 0.62 -0.23 -3.80; O 105: -3.77 -0.82 0.01; In 2: 3.34 1.95 0.50; Ga 31: -3.76 0.82 -0.85", "about_this_form": ["The film doesn't go back once this defect is undone, so its changes include a lasting rearrangement."], "atoms": [{"line": "O 1s of atom 108", "is": "the most changed O within 4 Å", "neighbours_(and_how_many_O_each_metal_has)": "Zn at 1.87 Å (4 O), In at 2.03 Å (5 O), In at 2.14 Å (6 O)", "from_the_defect_Å": 2.9, "in_the_perfect_film": "Zn at 1.90 Å (4 O), In at 2.04 Å (6 O), Zn at 2.12 Å (4 O), In at 2.24 Å (6 O)", "moved_from_there_Å": 0.52, "initial-state_shift_in_r²SCAN_eV": -0.17, "of_which_the_change_from_the_perfect_film_eV": -0.52, "shift_with_the_hole_eV": {"r²SCAN": -0.08, "LAK": -0.06, "HSE06": -0.06}}, {"line": "In 3d of atom 29", "is": "the most changed metal within 4 Å", "neighbours": "O at 2.01, 2.04, 2.12 and 2.31 Å; nearest metal Zn at 3.07 Å", "from_the_defect_Å": 2.22, "in_the_perfect_film": "O at 2.03, 2.05, 2.06 and 2.10 Å; nearest metal Zn at 3.14 Å", "moved_from_there_Å": 0.29, "initial-state_shift_in_r²SCAN_eV": 0.7, "of_which_the_change_from_the_perfect_film_eV": 0.72, "shift_with_the_hole_eV": {"r²SCAN": 0.52, "LAK": 0.51, "HSE06": 0.7}}], "other_atoms_within_4_Å": {"columns": "the atom (and its neighbours), its distance from the defect in Å, its initial-state shift in r²SCAN, and the change in that from the perfect film, in eV", "rows": ["O 84 (GaZn3) 2.48 0.12 -0.16", "Ga 30 (4 O) 2.54 0.18 -0.03", "O 92 (InGaZn, was In2GaZn) 2.68 0.59 -0.42", "O 103 (In2Zn2) 2.84 0.30 0.10", "O 131 (In2Zn2, was InZn2) 3.14 0.50 0.22", "O 127 (InGaZn) 3.16 0.11 -0.33", "Zn 50 (4 O) 3.17 -0.06 -0.28", "O 88 (In2GaZn) 3.24 0.10 -0.45", "Zn 57 (4 O) 3.26 -0.03 -0.02", "O 83 (InZn3) 3.35 0.26 0.10", "In 9 (5 O, was 6 O) 3.35 0.11 -0.42", "Zn 63 (4 O) 3.44 0.18 -0.09", "O 76 (In2Zn2) 3.60 -0.10 -0.12", "O 143 (InZn3) 3.64 0.08 0.02", "Zn 48 (4 O) 3.71 0.30 0.09", "O 122 (InZn2) 3.72 -0.10 0.03", "Zn 54 (5 O) 3.85 0.00 0.17", "O 105 (InGaZn) 3.86 -0.20 -0.11", "In 2 (4 O) 3.89 0.46 -0.12", "Ga 31 (4 O) 3.94 -0.04 -0.25"]}, "initial-state_shifts_in_r²SCAN_of_the_cell's_89_O": {"mean_change_from_the_perfect_film_of_the_12_within_4_Å_eV": -0.14, "greatest_eV": {"here": 0.65, "at_the_same_sites_in_the_perfect_film": 1.01}, "number_over_+0.8_eV": {"here": 0, "at_the_same_sites_in_the_perfect_film": 1}}, "rough_addition_to_the_shifts_beside_the_defect_if_it_were_alone,_with_no_background_or_free_carriers,_as_a_point_charge_in_the_film's_calculated_static_permittivity_eV": 0.39, "mean_seconds_for_one_hole_on_16_vCPUs,_with_the_last_two_starting_from_r²SCAN's_orbitals": {"the start in PBEsol": 243, "r²SCAN": 507, "LAK": 618, "HSE06": 2342}, "run_times": ["r²SCAN ground state, with core levels and field gradients, in VASP, 2 runs (161 to 162 atoms): 558 to 581 s each on 16 vCPUs (AMD EPYC).", "single points with a core hole in r²SCAN, then LAK, then HSE06, in VASP, 2 runs (161 atoms): 2,608 to 4,814 s each on 16 vCPUs (AMD EPYC, Intel Xeon).", "LAK ground state, with core levels and field gradients, in VASP (161 atoms): 736 s on 16 vCPUs (Intel Xeon).", "HSE06 ground state, with core levels and field gradients, in VASP (161 atoms): 3,895 s on 16 vCPUs (AMD EPYC)."]}